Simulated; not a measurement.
{"formula": "C16H15NO8", "space_group": "P-1", "property": "electric field gradients and quadrupole couplings", "method": {"name": "r²SCAN+rVV10", "program": "dft", "known_error": "In our tests on 74 crystals, 83 quadrupole couplings of various elements lay typically 10% from the measured ones, and within 25% four times in five, though small ones can be far off."}, "notes": ["The gradients are for atoms at rest. Vzz is the tensor's principal value of largest size. A coupling is the size of eQVzz/h, for the isotope's tabulated quadrupole moment Q (Stone, IAEA, INDC(NDS)-0833, 2021). A site's number counts its element's sites in the structure's order.", "Our tests had no ²H, and no ¹⁴N in a molecule. Where water or a CH₃, NH₃ or NH₄ group turns, a measured coupling is an average, and can be far smaller.", "The remaining notes are on the crystal's structure and ground state.", "In a crystal of molecules, the gap in r²SCAN+rVV10 was typically 35 to 45% narrower than by G₀W₀ in our tests."], "caution": "Some of these results are doubtful; see the notes after them.", "structure": {"cell": {"a": 4.933, "b": 11.026, "c": 13.124, "alpha": 88.75, "beta": 83.2, "gamma": 80.17}, "sites": [["C", "2i", 0.0218, 0.3128, 0.4564], ["C", "2i", 0.063, 0.3482, 0.6332], ["C", "2i", 0.0819, 0.6263, 0.4516], ["C", "2i", 0.1159, 0.6656, 0.6385], ["C", "2i", 0.177, 0.2442, 0.0093], ["C", "2i", 0.1898, 0.7577, 0.1837], ["C", "2i", 0.2175, 0.6332, 0.2075], ["C", "2i", 0.2641, 0.2269, 0.4508], ["C", "2i", 0.3057, 0.2629, 0.6288], ["C", "2i", 0.3467, 0.932, 0.8082], ["C", "2i", 0.3372, 0.89, 0.4762], ["C", "2i", 0.3707, 0.4096, 0.9116], ["C", "2i", 0.3843, 0.799, 0.1123], ["C", "2i", 0.3931, 0.2844, 0.9345], ["C", "2i", 0.4048, 0.2014, 0.5364], ["C", "2i", 0.4347, 0.5478, 0.1588], ["H", "2i", 0.0371, 0.863, 0.7642], ["H", "2i", 0.0206, 0.823, 0.2213], ["H", "2i", 0.037, 0.9755, 0.4108], ["H", "2i", 0.0813, 0.1038, 0.0848], ["H", "2i", 0.1979, 0.4746, 0.9475], ["H", "2i", 0.2711, 0.5592, 0.4457], ["H", "2i", 0.2846, 0.389, 0.1963], ["H", "2i", 0.3439, 0.1799, 0.3793], ["H", "2i", 0.371, 0.9749, 0.8795], ["H", "2i", 0.361, 0.8956, 0.0928], ["H", "2i", 0.3839, 0.6305, 0.8576], ["H", "2i", 0.4287, 0.9837, 0.743], ["H", "2i", 0.416, 0.2452, 0.6958], ["H", "2i", 0.427, 0.5846, 0.7027], ["H", "2i", 0.4629, 0.838, 0.8059], ["O", "2i", 0.0122, 0.7184, 0.719], ["O", "2i", 0.0104, 0.6837, 0.944], ["O", "2i", 0.0353, 0.5845, 0.2783], ["O", "2i", 0.0569, 0.9322, 0.8064], ["O", "2i", 0.2062, 0.1231, 0.0217], ["O", "2i", 0.217, 0.9164, 0.393], ["O", "2i", 0.2461, 0.936, 0.5611], ["O", "2i", 0.35, 0.5882, 0.6306], ["N", "2i", 0.4653, 0.4231, 0.1895]], "relaxed_in": "r²SCAN+rVV10", "starting_structure": "a measured one from the Crystallography Open Database"}, "values": {"sites": {"C1": {"Vzz_1e21_V_per_m2": 2.19, "asymmetry": 0.56}, "C2": {"Vzz_1e21_V_per_m2": -3.43, "asymmetry": 0.54}, "C3": {"Vzz_1e21_V_per_m2": 3.37, "asymmetry": 0.11}, "C4": {"Vzz_1e21_V_per_m2": 3.75, "asymmetry": 0.67}, "C5": {"Vzz_1e21_V_per_m2": 3.54, "asymmetry": 0.87}, "C6": {"Vzz_1e21_V_per_m2": 2.31, "asymmetry": 0.28}, "C7": {"Vzz_1e21_V_per_m2": -3.48, "asymmetry": 0.67}, "C8": {"Vzz_1e21_V_per_m2": 3.68, "asymmetry": 0.09}, "C9": {"Vzz_1e21_V_per_m2": 3.26, "asymmetry": 0.1}, "C10": {"Vzz_1e21_V_per_m2": 4.32, "asymmetry": 0.15}, "C11": {"Vzz_1e21_V_per_m2": 3.75, "asymmetry": 0.77}, "C12": {"Vzz_1e21_V_per_m2": 2.84, "asymmetry": 0.21}, "C13": {"Vzz_1e21_V_per_m2": 3.03, "asymmetry": 0.09}, "C14": {"Vzz_1e21_V_per_m2": 1.93, "asymmetry": 0.68}, "C15": {"Vzz_1e21_V_per_m2": 2.07, "asymmetry": 0.68}, "C16": {"Vzz_1e21_V_per_m2": -2.49, "asymmetry": 0.35}, "H1": {"Vzz_1e21_V_per_m2": 3.52, "asymmetry": 0.15, "isotope": "2H", "quadrupole_coupling_size_MHz": 0.243, "highest_NQR_line_MHz": 0.192}, "H2": {"Vzz_1e21_V_per_m2": 2.9, "asymmetry": 0.07, "isotope": "2H", "quadrupole_coupling_size_MHz": 0.2, "highest_NQR_line_MHz": 0.154}, "H3": {"Vzz_1e21_V_per_m2": 2.27, "asymmetry": 0.15, "isotope": "2H", "quadrupole_coupling_size_MHz": 0.157, "highest_NQR_line_MHz": 0.123}, "H4": {"Vzz_1e21_V_per_m2": 2.28, "asymmetry": 0.13, "isotope": "2H", "quadrupole_coupling_size_MHz": 0.157, "highest_NQR_line_MHz": 0.123}, "H5": {"Vzz_1e21_V_per_m2": 2.79, "asymmetry": 0.05, "isotope": "2H", "quadrupole_coupling_size_MHz": 0.192, "highest_NQR_line_MHz": 0.147}, "H6": {"Vzz_1e21_V_per_m2": 2.77, "asymmetry": 0.05, "isotope": "2H", "quadrupole_coupling_size_MHz": 0.191, "highest_NQR_line_MHz": 0.146}, "H7": {"Vzz_1e21_V_per_m2": 3.36, "asymmetry": 0.14, "isotope": "2H", "quadrupole_coupling_size_MHz": 0.232, "highest_NQR_line_MHz": 0.183}, "H8": {"Vzz_1e21_V_per_m2": 2.85, "asymmetry": 0.02, "isotope": "2H", "quadrupole_coupling_size_MHz": 0.197, "highest_NQR_line_MHz": 0.149}, "H9": {"Vzz_1e21_V_per_m2": 2.72, "asymmetry": 0.09, "isotope": "2H", "quadrupole_coupling_size_MHz": 0.188, "highest_NQR_line_MHz": 0.146}, "H10": {"Vzz_1e21_V_per_m2": 2.91, "asymmetry": 0.04, "isotope": "2H", "quadrupole_coupling_size_MHz": 0.201, "highest_NQR_line_MHz": 0.153}, "H11": {"Vzz_1e21_V_per_m2": 3.19, "asymmetry": 0.15, "isotope": "2H", "quadrupole_coupling_size_MHz": 0.221, "highest_NQR_line_MHz": 0.174}, "H12": {"Vzz_1e21_V_per_m2": 2.69, "asymmetry": 0.08, "isotope": "2H", "quadrupole_coupling_size_MHz": 0.186, "highest_NQR_line_MHz": 0.143}, "H13": {"Vzz_1e21_V_per_m2": 2.78, "asymmetry": 0.04, "isotope": "2H", "quadrupole_coupling_size_MHz": 0.192, "highest_NQR_line_MHz": 0.146}, "H14": {"Vzz_1e21_V_per_m2": 1.33, "asymmetry": 0.2, "isotope": "2H", "quadrupole_coupling_size_MHz": 0.092, "highest_NQR_line_MHz": 0.073}, "H15": {"Vzz_1e21_V_per_m2": 2.74, "asymmetry": 0.09, "isotope": "2H", "quadrupole_coupling_size_MHz": 0.189, "highest_NQR_line_MHz": 0.146}, "O1": {"Vzz_1e21_V_per_m2": -15.1, "asymmetry": 0.21, "isotope": "17O", "quadrupole_coupling_size_MHz": 9.32, "highest_NQR_line_MHz": 2.77}, "O2": {"Vzz_1e21_V_per_m2": -14.4, "asymmetry": 0.18, "isotope": "17O", "quadrupole_coupling_size_MHz": 8.93, "highest_NQR_line_MHz": 2.66}, "O3": {"Vzz_1e21_V_per_m2": 18.1, "asymmetry": 0.96, "isotope": "17O", "quadrupole_coupling_size_MHz": 11.2, "highest_NQR_line_MHz": 2.99}, "O4": {"Vzz_1e21_V_per_m2": -15.5, "asymmetry": 0.96, "isotope": "17O", "quadrupole_coupling_size_MHz": 9.62, "highest_NQR_line_MHz": 2.56}, "O5": {"Vzz_1e21_V_per_m2": 12.6, "asymmetry": 0.35, "isotope": "17O", "quadrupole_coupling_size_MHz": 7.82, "highest_NQR_line_MHz": 2.29}, "O6": {"Vzz_1e21_V_per_m2": 12.2, "asymmetry": 0.12, "isotope": "17O", "quadrupole_coupling_size_MHz": 7.53, "highest_NQR_line_MHz": 2.25}, "O7": {"Vzz_1e21_V_per_m2": -13.2, "asymmetry": 0.42, "isotope": "17O", "quadrupole_coupling_size_MHz": 8.16, "highest_NQR_line_MHz": 2.37}, "O8": {"Vzz_1e21_V_per_m2": 11.6, "asymmetry": 0.08, "isotope": "17O", "quadrupole_coupling_size_MHz": 7.15, "highest_NQR_line_MHz": 2.14}, "N": {"Vzz_1e21_V_per_m2": -7.04, "asymmetry": 0.43, "Vzz_axis": "at 69° to the line to its nearest atom, an H", "isotope": "14N", "quadrupole_coupling_size_MHz": 3.48, "highest_NQR_line_MHz": 2.98}}}, "ground_state": {"method": "r²SCAN+rVV10", "program": "dft", "energy_above_hull_meV_per_atom": 192, "magnetic_order": "none"}, "notes_on_the_results": {"notes": ["By Löwdin's projections, N's p orbital along the axis of Vzz holds 1.63 electrons, and the two across it 1.28 each on average. These counts move charge from anions to cations, so they compare only between sites with like neighbours, and to about 0.03 electron. In our tests such counts followed large changes of a gradient, but not always those of about 10%.", "Where the asymmetry is near 1, Vzz's sign and axis say little."]}, "run_times": {"this_property": ["r²SCAN+rVV10 single point with electric field gradients (80 atoms, 64 k-points): 35 s on 16 vCPUs (AMD EPYC).", "r²SCAN+rVV10 single point (80 atoms, 64 k-points): 88 s on 16 vCPUs (Intel Xeon).", "Together these used 33 vCPU-minutes."]}}